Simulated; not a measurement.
{"formula": "AlVO4", "space_group": "C2/m", "property": "point defect", "of": {"defect": "Cl on O's site", "site": ["O", "4i", 0.1405, 0, 0.0088]}, "method": {"name": "HSE06 supercell at one k-point, with the atoms held where r²SCAN left them after a search in PBEsol, and corrected for its size", "program": "VASP 6.6.1, with our DFT code for the band gap and the permittivities, and pydefect 0.10.1 for the correction"}, "notes": ["Only the nearest neighbours are listed, so longer bonds may be left out.", "In such a compound of V, HSE06's gap may be too wide as well as too narrow, and the levels' depths err with it.", "The remaining notes are on the crystal's structure and ground state.", "In our tests on thirteen oxides of pentavalent V, the gap in r²SCAN was from 13% narrower than the measured one to 30% wider, and more often wider."], "caution": "Some of these results are doubtful; see the notes after them.", "structure": {"cell": {"a": 11.665, "b": 3.601, "c": 6.372, "beta": 107.87}, "sites": [["Al", "4i", 0.2053, 0, 0.3179], ["V", "4i", 0.1012, 0, 0.7386], ["O", "4i", 0.0515, 0, 0.3465], ["O", "4i", 0.1405, 0, 0.0088], ["O", "4i", 0.2616, 0, 0.6476], ["O", "4i", 0.3667, 0, 0.3027]], "relaxed_in": "r²SCAN", "starting_structure": "a calculated one from the Alexandria database"}, "values": {"host_band_gap_eV": 3.87, "stable_charges": [1, 0], "further_charges_may_be_stable": true, "transition_levels": [{"charges": "+1/0", "above_valence_band_eV": 2.3, "below_conduction_band_eV": 1.57}]}, "ground_state": {"method": "r²SCAN", "program": "our DFT code", "energy_above_hull_meV_per_atom": 11, "magnetic_order": "none"}, "notes_on_the_results": {"notes": ["Charges from +1 to −1 were calculated, in a supercell of 96 atoms whose images lie 9.6 Å apart. There, at one mean-value k-point, away from Γ, VASP relaxed twelve defect structures with PBEsol, and then, with r²SCAN, the best at each charge that the defect held. A relaxation stops, often at its first step in the second functional, once it is predicted to gain under 4 meV more in the first or 8 meV in the second, and that gain is counted. One that runs out of steps may have up to 50 meV left. The size correction (after Kumagai and Oba) uses a static permittivity of 11 to 32 by axis. Of three sites it is on the one that is lowest at a charge of +1, by 0.79 and 1.01 eV in PBEsol. Its other charges were started only there, and on another site its levels may differ. Of the four sites that O has, only three were calculated.", "VASP then ran HSE06 on three of the defect's structures and on the perfect cell, with the atoms held. Those are the states that were stable in r²SCAN or might become so, and the hybrid hasn't tested any other charge. The valence-band top is the perfect cell's highest level, moved by r²SCAN's step from its k-point to the true top, and the gap of 3.9 eV is HSE06's by our DFT code.", "As the Fermi level rises through the gap, the defect's charge goes from +1 to 0. (+1/0) lies 2.30 eV above the valence-band top and 1.57 eV below the conduction-band bottom. No negative state was found to be stable in the gap.", "Counting from the valence-band top, the study from r²SCAN's energies, in the same gap, has (+1/0) at 2.56 eV.", "At a charge of +1, it has 1 V at 2.18 Å, 1 Al at 2.19 Å and 1 O at 2.59 Å, where O had 1 V at 1.64 Å, 1 Al at 1.88 Å and 1 O at 2.66 Å, and lies 0.3 Å off the site. At a charge of 0, with one unpaired electron and 69% of the atoms' spin on one V, it has 1 Al at 2.17 Å, 1 V at 2.21 Å and 1 O at 2.61 Å, where O had 1 V at 1.64 Å, 1 Al at 1.88 Å and 1 O at 2.66 Å, and lies 0.3 Å off the site.", "At a charge of +1, HSE06 leaves a force of 1.1 eV/Å, net of any in the perfect cell, on an atom, so that state might gain up to some tenths of an eV by relaxing.", "At a charge of −1 the extra electrons spread widely from each of the search's usual starting structures that settled in PBEsol, whose conduction band lies too low. A DX centre isn't ruled out.", "The remaining notes are on the crystal's structure and ground state.", "The crystal lies 11 meV per atom above another structure of this formula, one from the Materials Project in space group P-1."], "on_the_method": {"known_error": "Twenty donors' levels were 0.13 eV from measured ones on average, but the eight deeper than 0.1 eV were 0.3 off and the worst 1.2."}}, "run_times": {"this_property": ["Our DFT code, r²SCAN single point (12 atoms, 80 k-points): 7 s on 4 vCPUs (Intel Xeon).", "Our DFT code, HSE06 single point with band energies (12 atoms, 80 k-points, bands at 8 k-points): 76 s on 16 vCPUs (Intel Xeon).", "Our DFT code, r²SCAN single point with band energies (12 atoms, 196 k-points, bands at 4 k-points): 13 s on 4 vCPUs (Intel Xeon).", "Our DFT code, r²SCAN DFPT Γ-point phonons, permittivity and Born charges with their ground state (12 atoms, 120 k-points, further k-points of its own for the field's response): 20 s on 16 vCPUs (AMD EPYC).", "pydefect, finite-size charge corrections, 19 runs: 2 to 4 s each on 4 vCPUs, summing to 46 s.", "Its runs, timed or not, include those on the perfect crystal, and the semilocal search for the defect's structures."]}}